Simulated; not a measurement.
{"formula": "Cs2NaBiCl6", "space_group": "Fm-3m", "property": "relaxed structure and formation energy", "method": {"name": "r²SCAN+rVV10", "program": "dft", "known_error": "On compounds with a large volume per atom in our tests, it missed measured formation enthalpies by 0.06 eV per atom and volumes by 1.7% on average. Its competing phases and elements may have used any of our builds. Put on one zero, their energies agreed within 0.13 meV per atom in nine of ten, but about one magnetic run in fifty ended in another state."}, "notes": ["A learned potential took the relaxation's first steps, and DFT finished it. No distortion of lower symmetry was looked for, except any that an order of spins or orbitals brings, so the crystal may be unstable against one.", "The values with spin–orbit coupling rest on a further run, with no atom moved. All the others leave it out. In our tests on four compounds of Pb, formation energies lay 0.12 eV per atom below measured enthalpies on average without the coupling, and 0.03 below with it.", "The hull is built from a list of measured and predicted phases of these elements, in the same method. Most of those were relaxed by a learned potential and then loosely by DFT, which in a few left the potential's cell as it was.", "Without spin–orbit coupling, which lowers free atoms of Tl, Pb, Bi and Po, the cohesive energy is too high.", "The formation energy is relative to bcc Cs, bcc Na, rhombohedral Bi and Cl₂ molecules.", "Our list of phases has no other structure of this formula, so none was compared.", "Without spin–orbit coupling, the gap in r²SCAN+rVV10 of a compound of Pb, Bi or Po can be far wider than the real one, as it is in PbTe and Bi₂Te₃.", "With spin–orbit coupling a gap in r²SCAN+rVV10 is usually too narrow, so it needn't be nearer the real one than the gap without."], "structure": {"cell": {"a": 10.767}, "sites": [["Cs", "8c", 0.25, 0.25, 0.25], ["Na", "4a", 0, 0, 0], ["Bi", "4b", 0.5, 0.5, 0.5], ["Cl", "24e", 0.2502, 0, 0]], "relaxed_in": "r²SCAN+rVV10", "before_relaxation": {"source": "a measured one from the Crystallography Open Database", "space_group": "Fm-3m", "cell": {"a": 10.843}, "sites": [["Cs", "8c", 0.25, 0.25, 0.25], ["Na", "4a", 0, 0, 0], ["Bi", "4b", 0.5, 0.5, 0.5], ["Cl", "24e", 0.2523, 0, 0]]}}, "values": {"formation_energy_eV_per_atom": -1.939, "energy_above_hull_meV_per_atom": 0, "cohesive_energy_eV_per_atom": 3.25, "band_gap_eV": 4.18, "gap_is_direct": false, "least_direct_gap_eV": 4.35, "density_g_per_cm3": 3.78, "volume_Å3_per_atom": 31.2, "magnetic_order": "none", "formation_energy_with_spin_orbit_eV_per_atom": -1.894, "band_gap_with_spin_orbit_eV": 3.2, "least_direct_gap_with_spin_orbit_eV": 3.52, "dimensions_of_bonding": 3, "is_polar": false, "nearest_neighbours_Å": {"Bi–Cl": 2.69, "Na–Cl": 2.69, "Cs–Cl": 3.81}, "neighbours": {"Cs": "12 Cl at 3.81 Å [CsCl₁₂ cuboctahedron]", "Na": "6 Cl at 2.69 Å [NaCl₆ octahedron]", "Bi": "6 Cl at 2.69 Å [BiCl₆ octahedron]", "Cl": "1 Bi at 2.69 Å, 1 Na at 2.69 Å and 4 Cs at 3.81 Å"}, "lowest_mixture_of_other_formulas": [{"formula": "Cs3Bi2Cl9", "space_group": "Pnma", "share_of_atoms": 0.467, "formation_energy_eV_per_atom": -1.798, "structure_is_from": "the Materials Project"}, {"formula": "Cs3BiCl6", "space_group": "P4_2/m", "share_of_atoms": 0.333, "formation_energy_eV_per_atom": -1.982, "structure_is_from": "our own calculations"}, {"formula": "NaCl", "space_group": "Fm-3m", "share_of_atoms": 0.2, "formation_energy_eV_per_atom": -2.147, "structure_is_from": "the Materials Project"}], "energy_above_that_mixture_meV_per_atom": -10}, "measured": ["Measured at 298 K: a = 10.843 Å (Majher et al., Chemistry of Materials, 2019; COD 4002957). The relaxed volume is 2.1% smaller. In the measured cell, the relaxed fractional coordinates put every atom within 0.03 Å of its measured place.", "The measured optical gap is 3.4 eV, below an exciton's absorption peak at 325 nm, at an unstated temperature, by optical absorption, on a film, taken here to be of the form with space group Fm-3m (Tran et al., Inorganic Chemistry, 2024).", "Measured: optical gap 3.1 eV (powder, diffuse reflectance).", "Measured: volume 31.87 Å³/atom (298 K, diffraction)."], "notes_on_the_results": {"notes": ["Through its 6 Cl, Na shares corners with 6 Bi. Through its 6 Cl, Bi shares corners with 6 Na. That count leaves out Cs.", "The relaxed crystal is itself among the listed phases, one from the Materials Project, and the Materials Project or the COD lists a sample in its space group.", "No moments survive from a start with parallel spins.", "The band gap is indirect, from W to L. The least direct gap lies at L."]}, "run_times": {"relaxation_and_ground_state": ["r²SCAN+rVV10 single point, 3 runs (10 atoms): from 4 s (3×3×3 k-mesh) to 7 s (3×3×3 k-mesh, spin-polarised) on 4 vCPUs (AMD EPYC), summing to 17 s.", "r²SCAN+rVV10 relaxation (10 atoms, 3×3×3 k-mesh, 5 steps): 9 s on 4 vCPUs (AMD EPYC).", "r²SCAN+rVV10 single point with band energies, 2 runs (10 atoms, 3×3×3 k-mesh): 4 s (bands at 13 k-points) and 5 s (bands at 22 k-points) on 4 vCPUs (AMD EPYC).", "r²SCAN+rVV10+SOC single point with band energies, 2 runs (10 atoms, 3×3×3 k-mesh): 5 s (bands at 10 k-points) and 7 s (with a search for the band edges over many further k-points) on 16 vCPUs (AMD EPYC).", "Together these used 5.5 vCPU-minutes."]}}